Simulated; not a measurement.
{"subject": "Diffusion of V along the (11-21)[1-100] symmetric tilt boundary of Ru (hcp)", "series": ["Solutes and the host's own atoms diffusing along the (11-21)[1-100] symmetric tilt boundary of Ru (hcp), in which the moving element changes", "Diffusion of V along grain boundaries of Ru (hcp), in which the boundary changes", "Diffusion of V along the (11-21)[1-100] symmetric tilt boundary of metals, in which the host changes"], "method": "Plane-wave PAW r²SCAN, at a cutoff of 450 eV, with no spin–orbit coupling, zero-point energy, tunnelling or entropy. The periodic cell has 160 sites and one defect, 9.4 Å from its images. Its size is fixed, as are the atoms at its second boundary, 12.9 Å away. The perfect crystal's cell has 96 sites, and meshes that are about as dense. A learned potential proposed the defect's forms and the hops between them, some of several atoms at once, within about 4.5 Å of the boundary. An optimiser of ours then relaxed on r²SCAN's forces the forms that might be lowest, and the forms and saddles of the lowest routes, aiming at 0.03 eV/Å, on 5 k-points and with a Gaussian smearing of 0.25 eV. It passed by those of the host's hops that the potential, corrected by the case's DFT results, put about 0.3 eV or more under their route's top. Hops in which atoms pass from site to site in a ring round the cell were left out. Each relaxed hop was traced from end to end, in steps that move no atom by more than about 1 Å, so a short one may have no points but its ends and its top. No frequencies were calculated. Each energy is a single point on 29 k-points, with a search for lower electronic states, extrapolated from a smearing of 0.15 eV. There the program solves a few k-points and interpolates to the rest, and the search's trials take a coarser mesh. The other methods are such single points on r²SCAN's deciding structures, on 29 k-points, scaled to their own volume of Ru: PBEsol (360 eV, lengths × 0.9954) and RPBE (360 eV, lengths × 1.0116). Lengths, charges and moments are r²SCAN's. A route is a chain of hops that carries V on without end, at least partly along the named direction, and its migration barrier is its highest point over that defect's lowest form. A guest and its vacancy or extra atom travel together, within about half the cell's width, so routes on which they part are left out. Each activation energy counts from the lowest state in its own cell, so where the boundary binds the mover it can have a higher one than the crystal and still carry more. An activation energy adds the cost of forming that defect from the lowest state of V in the same cell, with the host's atoms taken from or given to the perfect crystal.", "known_errors": "In random cases without a gap, a second search, twice as hard and on another potential, changed the easiest direction's value by 0.03 eV on average (2% of the mean value), and by over 0.1 eV in 4 of 32, and the other direction's by 0.02 eV on average (1% of the mean value), and by over 0.1 eV in 3 of 32. In tests, mostly of metals' grain boundaries, a new search in a cell of about twice the area changed the easiest direction's value by 0.15 eV on average (8% of the mean value), and by over 0.1 eV in 7 of 12, and the other direction's by 0.13 eV on average (6% of the mean value), and by over 0.1 eV in 3 of 11. One ordered boundary or interface at 0 K isn't a real one, which is more disordered and has many routes.", "lab_check": "This sort missed its lab check, of activation energies in metals. Differences between guests in one metal were off by 0.41 eV, or 148% of their measured size. Differences between metals' self-diffusion were off by 0.50 eV, or 54% of their measured size. Most guests' measurements are of the triple product, which includes segregation, and were compared with the route's top over the guest in the perfect crystal. The median of three of our higher-energy boundaries stood for a polycrystal. Each was taken in its easiest direction, though a real polycrystal needs the harder ones too.", "clean_boundary": {"method": "r²SCAN", "crystal": "hcp", "disorientation_deg": 35.21, "energy_J_m2": 0.995, "excess_volume_A": 0.05, "work_of_separation_J_m2": 6.13, "roomiest_hole_radius_A": 1.89, "roomiest_hole_radius_in_the_bulk_A": 1.89, "repeat_in_coincidence_cells": 1, "found_by": "A search of 2,897 trials on interatomic potentials, ranked by the learned PET-MAD, varied the grains' slide, the boundary's number of atoms and its repeat, at the crystal's composition. r²SCAN relaxed the lowest candidates, and this is the lowest of those that ended soundly, or the simplest that ties with it."}, "in_the_perfect_crystal": [{"defect": "V on a site", "searched": {"PET-MAD": {"starts": 5, "forms": 1}, "r²SCAN": {"forms": 1}}, "forms": [{"form": "A", "V": {"neighbours_A": {"Ru": [2.63, 2.63, 2.63, 2.63, 2.63, 2.63, 2.7, 2.7, 2.7, 2.7, 2.7, 2.71]}, "next_atom_beyond_those_A": 3.78, "Voronoi_volume_A3": 13.4, "from_the_nearest_Ru_site_A": 0.0, "Bader_charge_e": 1.17, "moment_muB": 0.0}, "over_the_lowest_form_eV": {"r²SCAN": 0.0}}], "lowest_form_over_the_lowest_state_of_V_here_eV": {"r²SCAN": 0.0, "PBEsol": 0.0, "RPBE": 0.0}}, {"defect": "V in place of Ru, with one Ru vacancy", "searched": {"PET-MAD": {"starts": 40, "forms": 13, "paths": 42}, "r²SCAN": {"forms": 11, "paths": 2, "further_tops_looked_at": 2}}, "forms": [{"form": "A", "V": {"neighbours_A": {"Ru": [2.61, 2.62, 2.63, 2.64, 2.65, 2.67, 2.68, 2.69, 2.7, 2.71, 2.72, 2.72]}, "next_atom_beyond_those_A": 3.75, "Voronoi_volume_A3": 13.4, "from_the_nearest_Ru_site_A": 0.04, "Bader_charge_e": 1.17, "moment_muB": 0.0}, "emptiest_Ru_site_before_it_was_emptied": {"neighbours_A": {"Ru": [2.64, 2.64, 2.64, 2.64, 2.64, 2.64, 2.7, 2.7, 2.7, 2.7, 2.7, 2.7]}, "next_atom_beyond_those_A": 3.78, "Voronoi_volume_A3": 13.5}, "nearest_atom_to_that_site_now_A": 2.61, "V_to_that_A": 5.02, "over_the_lowest_form_eV": {"r²SCAN": 0.0}}, {"form": "B", "V": {"neighbours_A": {"Ru": [2.63, 2.63, 2.63, 2.63, 2.63, 2.63, 2.7, 2.7, 2.71, 2.71, 2.71, 2.71]}, "next_atom_beyond_those_A": 3.77, "Voronoi_volume_A3": 13.4, "from_the_nearest_Ru_site_A": 0.01, "Bader_charge_e": 1.18, "moment_muB": 0.0}, "emptiest_Ru_site_before_it_was_emptied": {"neighbours_A": {"Ru": [2.64, 2.64, 2.64, 2.64, 2.64, 2.64, 2.7, 2.7, 2.7, 2.7, 2.7, 2.7]}, "next_atom_beyond_those_A": 3.78, "Voronoi_volume_A3": 13.5}, "nearest_atom_to_that_site_now_A": 2.61, "V_to_that_A": 5.41, "over_the_lowest_form_eV": {"r²SCAN": 0.06}}, {"form": "C", "V": {"neighbours_A": {"Ru": [2.6, 2.61, 2.63, 2.64, 2.65, 2.66, 2.66, 2.7, 2.71, 2.73, 2.74]}, "next_atom_beyond_those_A": 3.74, "Voronoi_volume_A3": 14.5, "from_the_nearest_Ru_site_A": 0.05, "Bader_charge_e": 1.15, "moment_muB": 0.0}, "emptiest_Ru_site_before_it_was_emptied": {"neighbours_A": {"Ru": [2.64, 2.64, 2.64, 2.64, 2.64, 2.64, 2.7, 2.7, 2.7, 2.7, 2.7, 2.7]}, "next_atom_beyond_those_A": 3.78, "Voronoi_volume_A3": 13.5}, "nearest_atom_to_that_site_now_A": 2.59, "V_to_that_A": 2.59, "over_the_lowest_form_eV": {"r²SCAN": 0.09}}, {"form": "D", "V": {"neighbours_A": {"Ru": [2.6, 2.6, 2.64, 2.64, 2.64, 2.64, 2.65, 2.7, 2.72, 2.76, 2.78]}, "next_atom_beyond_those_A": 3.72, "Voronoi_volume_A3": 14.5, "from_the_nearest_Ru_site_A": 0.07, "Bader_charge_e": 1.15, "moment_muB": 0.0}, "emptiest_Ru_site_before_it_was_emptied": {"neighbours_A": {"Ru": [2.64, 2.64, 2.64, 2.64, 2.64, 2.64, 2.7, 2.7, 2.7, 2.7, 2.7, 2.7]}, "next_atom_beyond_those_A": 3.78, "Voronoi_volume_A3": 13.5}, "nearest_atom_to_that_site_now_A": 2.6, "V_to_that_A": 2.65, "over_the_lowest_form_eV": {"r²SCAN": 0.17}}], "lowest_form_over_the_lowest_state_of_V_here_eV": {"r²SCAN": 2.81, "PBEsol": 3.03, "RPBE": 2.64}, "main_hops": [{"hop": 1, "between_forms": ["C", "C"], "atoms_that_move_A": [["V", 2.54]], "V_at_the_top": {"neighbours_A": {"Ru": [2.4, 2.4, 2.4, 2.4]}, "next_atom_beyond_those_A": 2.98, "Voronoi_volume_A3": 16.9, "Bader_charge_e": 1.16, "moment_muB": -0.0}, "top_over_its_two_ends_eV": {"r²SCAN": [1.11, 1.11]}, "top_over_the_lowest_form_eV": {"r²SCAN": 1.2}}, {"hop": 2, "between_forms": ["C", "D"], "atoms_that_move_A": [["Ru", 2.58]], "Ru_at_the_top": {"neighbours_A": {"V": [2.3], "Ru": [2.43, 2.49, 2.59, 2.83, 2.88]}, "next_atom_beyond_those_A": 3.08, "Voronoi_volume_A3": 17.1, "Bader_charge_e": -0.11, "moment_muB": -0.0}, "top_over_its_two_ends_eV": {"r²SCAN": [2.06, 1.99]}, "top_over_the_lowest_form_eV": {"r²SCAN": 2.15}}], "lowest_route_in_any_direction": {"hops_in_a_repeat": 6, "repeat_A": 4.26, "highest_hop": 2, "migration_barrier_eV": {"r²SCAN": 2.15, "PBEsol": 2.22, "RPBE": 2.0}}}, {"defect": "V as an interstitial, or on a site beside an interstitial Ru atom", "not_calculated": "The learned potential put this defect's forms, and any routes that it found, over 1 eV above another's."}], "at_the_boundary": [{"defect": "V on a site", "searched": {"PET-MAD": {"starts": 23, "forms": 7}, "r²SCAN": {"forms": 5}}, "forms": [{"form": "A", "V": {"height_A": 1.35, "neighbours_A": {"Ru": [2.5, 2.54, 2.54, 2.61, 2.65, 2.66, 2.66, 2.68, 2.73, 2.74, 2.93, 3.13]}, "next_atom_beyond_those_A": 3.38, "Voronoi_volume_A3": 13.5, "from_the_nearest_Ru_site_A": 0.03, "Bader_charge_e": 1.17, "moment_muB": 0.0}, "over_the_lowest_form_eV": {"r²SCAN": 0.0}}, {"form": "B", "V": {"height_A": 0.7, "neighbours_A": {"Ru": [2.48, 2.52, 2.56, 2.61, 2.62, 2.68, 2.68, 2.68, 2.69, 2.8, 2.96, 3.09]}, "next_atom_beyond_those_A": 3.38, "Voronoi_volume_A3": 13.5, "from_the_nearest_Ru_site_A": 0.04, "Bader_charge_e": 1.17, "moment_muB": 0.0}, "over_the_lowest_form_eV": {"r²SCAN": 0.01}}, {"form": "C", "V": {"height_A": 0.0, "neighbours_A": {"Ru": [2.51, 2.51, 2.57, 2.57, 2.65, 2.65, 2.72, 2.73, 2.75, 2.76, 2.91, 2.92]}, "next_atom_beyond_those_A": 3.65, "Voronoi_volume_A3": 13.5, "from_the_nearest_Ru_site_A": 0.04, "Bader_charge_e": 1.15, "moment_muB": 0.0}, "over_the_lowest_form_eV": {"r²SCAN": 0.06}}], "lowest_form_over_the_lowest_state_of_V_here_eV": {"r²SCAN": 0.0, "PBEsol": 0.0, "RPBE": 0.0}}, {"defect": "V in place of Ru, with one Ru vacancy", "searched": {"PET-MAD": {"starts": 267, "forms": 240, "paths": 650}, "r²SCAN": {"forms": 27, "paths": 17, "further_tops_looked_at": 9}}, "forms": [{"form": "A", "V": {"height_A": 1.32, "neighbours_A": {"Ru": [2.47, 2.48, 2.49, 2.59, 2.64, 2.67, 2.71, 2.76, 2.77, 2.91, 2.94]}, "next_atom_beyond_those_A": 3.16, "Voronoi_volume_A3": 13.7, "from_the_nearest_Ru_site_A": 0.12, "Bader_charge_e": 1.18, "moment_muB": 0.0}, "emptiest_Ru_site_before_it_was_emptied": {"height_A": 1.34, "neighbours_A": {"Ru": [2.57, 2.58, 2.58, 2.63, 2.67, 2.67, 2.68, 2.69, 2.69, 2.7, 2.85, 3.11]}, "next_atom_beyond_those_A": 3.41, "Voronoi_volume_A3": 13.7}, "nearest_atom_to_that_site_now_A": 2.24, "V_to_that_A": 4.96, "over_the_lowest_form_eV": {"r²SCAN": 0.0}}, {"form": "B", "V": {"height_A": 0.71, "neighbours_A": {"Ru": [2.47, 2.54, 2.56, 2.58, 2.63, 2.65, 2.69, 2.7, 2.73, 2.8, 2.98]}, "next_atom_beyond_those_A": 3.14, "Voronoi_volume_A3": 13.6, "from_the_nearest_Ru_site_A": 0.04, "Bader_charge_e": 1.18, "moment_muB": 0.0}, "emptiest_Ru_site_before_it_was_emptied": {"height_A": 0.72, "neighbours_A": {"Ru": [2.52, 2.57, 2.61, 2.64, 2.65, 2.65, 2.66, 2.67, 2.7, 2.72, 2.99, 3.11]}, "next_atom_beyond_those_A": 3.41, "Voronoi_volume_A3": 13.7}, "nearest_atom_to_that_site_now_A": 2.35, "V_to_that_A": 5.04, "over_the_lowest_form_eV": {"r²SCAN": 0.02}}, {"form": "C", "V": {"height_A": 0.67, "neighbours_A": {"Ru": [2.45, 2.49, 2.57, 2.62, 2.63, 2.66, 2.71, 2.74, 2.75, 2.81, 2.96, 3.06]}, "next_atom_beyond_those_A": 3.35, "Voronoi_volume_A3": 13.6, "from_the_nearest_Ru_site_A": 0.07, "Bader_charge_e": 1.18, "moment_muB": 0.0}, "emptiest_Ru_site_before_it_was_emptied": {"height_A": 0.72, "neighbours_A": {"Ru": [2.52, 2.57, 2.61, 2.64, 2.65, 2.65, 2.66, 2.67, 2.7, 2.72, 2.99, 3.11]}, "next_atom_beyond_those_A": 3.41, "Voronoi_volume_A3": 13.7}, "nearest_atom_to_that_site_now_A": 2.37, "V_to_that_A": 5.04, "over_the_lowest_form_eV": {"r²SCAN": 0.05}}, {"form": "D", "V": {"height_A": 0.03, "neighbours_A": {"Ru": [2.46, 2.48, 2.57, 2.57, 2.63, 2.68, 2.7, 2.74, 2.75, 2.81, 2.93, 2.95]}, "next_atom_beyond_those_A": 3.63, "Voronoi_volume_A3": 13.5, "from_the_nearest_Ru_site_A": 0.05, "Bader_charge_e": 1.17, "moment_muB": 0.0}, "emptiest_Ru_site_before_it_was_emptied": {"height_A": 0.0, "neighbours_A": {"Ru": [2.58, 2.58, 2.61, 2.61, 2.65, 2.65, 2.71, 2.71, 2.78, 2.78, 2.85, 2.85]}, "next_atom_beyond_those_A": 3.63, "Voronoi_volume_A3": 13.7}, "nearest_atom_to_that_site_now_A": 2.37, "V_to_that_A": 5.01, "over_the_lowest_form_eV": {"r²SCAN": 0.1}}, {"form": "E", "V": {"height_A": 0.01, "neighbours_A": {"Ru": [2.49, 2.56, 2.56, 2.61, 2.65, 2.65, 2.7, 2.71, 2.77, 2.83, 2.94]}, "next_atom_beyond_those_A": 3.54, "Voronoi_volume_A3": 14.3, "from_the_nearest_Ru_site_A": 0.07, "Bader_charge_e": 1.15, "moment_muB": 0.0}, "emptiest_Ru_site_before_it_was_emptied": {"height_A": 0.72, "neighbours_A": {"Ru": [2.52, 2.57, 2.61, 2.64, 2.65, 2.65, 2.66, 2.67, 2.7, 2.72, 2.99, 3.11]}, "next_atom_beyond_those_A": 3.41, "Voronoi_volume_A3": 13.7}, "nearest_atom_to_that_site_now_A": 2.42, "V_to_that_A": 2.6, "over_the_lowest_form_eV": {"r²SCAN": 0.28}}, {"form": "F", "V": {"height_A": 0.67, "neighbours_A": {"Ru": [2.43, 2.51, 2.58, 2.58, 2.67, 2.68, 2.72, 2.76, 2.77, 2.93, 2.98]}, "next_atom_beyond_those_A": 3.38, "Voronoi_volume_A3": 14.5, "from_the_nearest_Ru_site_A": 0.08, "Bader_charge_e": 1.15, "moment_muB": 0.0}, "emptiest_Ru_site_before_it_was_emptied": {"height_A": 0.0, "neighbours_A": {"Ru": [2.58, 2.58, 2.61, 2.61, 2.65, 2.65, 2.71, 2.71, 2.78, 2.78, 2.85, 2.85]}, "next_atom_beyond_those_A": 3.63, "Voronoi_volume_A3": 13.7}, "nearest_atom_to_that_site_now_A": 2.46, "V_to_that_A": 2.58, "over_the_lowest_form_eV": {"r²SCAN": 0.37}}], "lowest_form_over_the_lowest_state_of_V_here_eV": {"r²SCAN": 1.77, "PBEsol": 1.98, "RPBE": 1.68}, "main_hops": [{"hop": 1, "between_forms": ["E", "F"], "atoms_that_move_A": [["V", 2.54]], "V_at_the_top": {"height_A": 0.31, "neighbours_A": {"Ru": [2.31, 2.4, 2.42, 2.43]}, "next_atom_beyond_those_A": 2.81, "Voronoi_volume_A3": 16.5, "Bader_charge_e": 1.16, "moment_muB": 0.0}, "top_over_its_two_ends_eV": {"r²SCAN": [0.97, 0.89]}, "top_over_the_lowest_form_eV": {"r²SCAN": 1.26}}, {"hop": 2, "between_forms": ["one that isn't listed", "one that isn't listed"], "atoms_that_move_A": [["Ru", 2.22]], "Ru_at_the_top": {"height_A": 0.9, "neighbours_A": {"Ru": [2.45, 2.51, 2.52, 2.62, 2.66]}, "next_atom_beyond_those_A": 3.0, "Voronoi_volume_A3": 16.9, "Bader_charge_e": 0.01, "moment_muB": -0.0}, "top_over_the_lowest_form_eV": {"r²SCAN": 1.4}}, {"hop": 3, "between_forms": ["one that isn't listed", "one that isn't listed"], "atoms_that_move_A": [["Ru", 2.45]], "Ru_at_the_top": {"height_A": 0.28, "neighbours_A": {"Ru": [2.4, 2.49, 2.53, 2.61, 2.73, 2.97, 2.98, 2.99]}, "next_atom_beyond_those_A": 3.23, "Voronoi_volume_A3": 16.9, "Bader_charge_e": 0.05, "moment_muB": 0.0}, "top_over_the_lowest_form_eV": {"r²SCAN": 1.4}}, {"hop": 4, "between_forms": ["one that isn't listed", "F"], "atoms_that_move_A": [["Ru", 2.38]], "Ru_at_the_top": {"height_A": 0.66, "neighbours_A": {"Ru": [2.52, 2.53, 2.53, 2.78, 2.88, 2.92, 2.95, 3.13], "V": [2.63]}, "next_atom_beyond_those_A": 3.19, "Voronoi_volume_A3": 17.2, "Bader_charge_e": -0.02, "moment_muB": -0.0}, "top_over_the_lowest_form_eV": {"r²SCAN": 1.43}}, {"hop": 5, "between_forms": ["D", "E"], "atoms_that_move_A": [["Ru", 2.41]], "Ru_at_the_top": {"height_A": 0.27, "neighbours_A": {"Ru": [2.4, 2.48, 2.54, 2.58, 2.75, 3.0, 3.01]}, "next_atom_beyond_those_A": 3.07, "Voronoi_volume_A3": 17.0, "Bader_charge_e": 0.05, "moment_muB": 0.0}, "top_over_its_two_ends_eV": {"r²SCAN": [1.34, 1.16]}, "top_over_the_lowest_form_eV": {"r²SCAN": 1.44}}], "lowest_route_along_[1-100]": {"hops_in_a_repeat": 18, "repeat_A": {"[1-100]": 2.34, "[11-2-6]": 4.47}, "highest_hop": 5, "migration_barrier_eV": {"r²SCAN": 1.44, "PBEsol": 1.46, "RPBE": 1.31}}, "lowest_route_along_[11-2-6]": {"hops_in_a_repeat": 18, "repeat_A": {"[1-100]": 2.34, "[11-2-6]": 4.47}, "highest_hop": 5, "migration_barrier_eV": {"r²SCAN": 1.44, "PBEsol": 1.46, "RPBE": 1.31}}}, {"defect": "V as an interstitial, or on a site beside an interstitial Ru atom", "not_calculated": "The learned potential put this defect's forms, and any routes that it found, over 1 eV above another's."}], "result": {"in the perfect crystal": {"carried_in_r²SCAN_by": "V in place of Ru, with one Ru vacancy", "activation_energy_eV": {"r²SCAN": 4.96, "PBEsol": 5.25, "RPBE": 4.64}}, "along [1-100]": {"carried_in_r²SCAN_by": "V in place of Ru, with one Ru vacancy", "activation_energy_eV": {"r²SCAN": 3.21, "PBEsol": 3.43, "RPBE": 2.99}}, "along [11-2-6]": {"carried_in_r²SCAN_by": "V in place of Ru, with one Ru vacancy", "activation_energy_eV": {"r²SCAN": 3.21, "PBEsol": 3.43, "RPBE": 2.99}}, "segregation_energy_eV_negative_if_bound": {"r²SCAN": -0.33, "PBEsol": -0.31, "RPBE": -0.28}, "easiest_top_over_the_lowest_state_in_the_perfect_crystal_eV": {"r²SCAN": 2.88, "PBEsol": 3.12, "RPBE": 2.71}, "easiest_direction_less_the_perfect_crystal_eV": {"r²SCAN": -1.75, "PBEsol": -1.82, "RPBE": -1.65}, "agreement": "The methods agree on the sign. In r²SCAN, PBEsol and RPBE the activation energy is lower along the boundary. They span 0.17 eV, or 9% of the largest.", "with_the_segregation_energy_counted": {"about": "That difference plus the segregation energy is the change in the activation energy of the flux of V, while it's dilute and in equilibrium with the perfect crystal. A strongly bound one soon fills its sites, and then gains less.", "easiest_direction_less_the_perfect_crystal_eV": {"r²SCAN": -2.08, "PBEsol": -2.13, "RPBE": -1.93}, "agreement": "The methods agree on the sign. In r²SCAN, PBEsol and RPBE that flux has a lower activation energy along the boundary. They span 0.20 eV, or 9% of the largest."}, "log10_rates": {"about": "The common logarithm of (kT/h) exp(−E/kT), per second, with that activation energy as E. The prefactor is assumed, and entropies and correlation are left out, so it may be off by a few powers of ten.", "at_100_C": {"easiest direction": {"r²SCAN": -30.5, "PBEsol": -33.4, "RPBE": -27.5, "spread": 5.9}, "perfect crystal": {"r²SCAN": -54.1, "PBEsol": -58.0, "RPBE": -49.8, "spread": 8.2}}, "at_400_C": {"easiest direction": {"r²SCAN": -10.9, "PBEsol": -12.5, "RPBE": -9.2, "spread": 3.3}, "perfect crystal": {"r²SCAN": -24.0, "PBEsol": -26.2, "RPBE": -21.6, "spread": 4.6}}}}, "structures": {"of": "V in place of Ru, with one Ru vacancy, at the boundary, relaxed in r²SCAN", "cell_A": [[9.3673, 0.0, 0.0], [-4.6836, 8.9433, 0.0], [0.0, 0.0, 25.8807]], "boundary_at_z_A": 12.94, "symbols": "Ru Ru Ru Ru Ru Ru Ru Ru Ru Ru Ru Ru Ru Ru Ru Ru Ru Ru Ru Ru Ru Ru Ru Ru Ru Ru Ru Ru Ru Ru Ru Ru Ru Ru Ru Ru Ru Ru Ru Ru Ru Ru Ru Ru Ru Ru Ru Ru Ru Ru Ru Ru Ru Ru Ru Ru Ru Ru Ru Ru Ru Ru Ru Ru Ru Ru Ru Ru Ru Ru Ru Ru Ru Ru Ru Ru Ru Ru Ru Ru Ru Ru Ru Ru Ru Ru Ru Ru Ru Ru Ru Ru Ru Ru Ru Ru Ru Ru Ru Ru Ru Ru Ru Ru Ru Ru Ru Ru Ru Ru Ru Ru Ru Ru Ru Ru Ru Ru Ru Ru Ru Ru Ru Ru Ru Ru Ru Ru Ru Ru Ru Ru Ru Ru Ru Ru Ru Ru Ru Ru Ru Ru Ru Ru Ru Ru Ru Ru Ru Ru Ru Ru Ru Ru Ru Ru Ru Ru V", "lowest_form_A": [[2.34, 2.52, 0.0], [1.03, 0.38, 0.72], [0.16, 2.82, 1.34], [3.35, 0.81, 1.94], [1.33, 0.81, 23.94], [-0.16, 2.82, 24.54], [3.65, 0.38, 25.16], [0.0, 6.99, 0.0], [-1.31, 4.85, 0.72], [-2.18, 7.29, 1.34], [1.01, 5.28, 1.94], [-1.01, 5.28, 23.94], [-2.5, 7.29, 24.54], [1.31, 4.85, 25.16], [7.02, 2.52, 0.0], [5.72, 0.38, 0.72], [4.84, 2.82, 1.34], [8.03, 0.81, 1.94], [6.02, 0.81, 23.94], [4.53, 2.82, 24.54], [8.33, 0.38, 25.16], [4.68, 6.99, 0.0], [3.38, 4.85, 0.72], [2.5, 7.29, 1.34], [5.69, 5.28, 1.94], [3.68, 5.28, 23.94], [2.18, 7.29, 24.54], [5.99, 4.85, 25.16], [2.5, 3.23, 2.61], [0.98, 1.21, 3.26], [0.2, 3.66, 3.9], [3.32, 1.63, 4.55], [2.54, 4.07, 5.2], [0.98, 2.04, 5.85], [2.54, 0.01, 6.48], [3.33, 2.46, 7.13], [0.21, 0.41, 7.78], [0.99, 2.86, 8.43], [2.54, 0.84, 9.08], [-1.32, 3.29, 9.69], [0.19, 1.25, 10.36], [1.0, 3.68, 11.0], [-1.3, 4.15, 12.23], [-0.11, 2.0, 13.0], [1.34, 4.05, 13.61], [2.15, 1.6, 14.24], [-1.0, 3.64, 14.89], [-0.2, 1.21, 15.52], [1.34, 3.24, 16.16], [2.13, 0.79, 16.81], [-0.99, 2.82, 17.46], [-0.21, 0.38, 18.11], [1.35, 2.42, 18.76], [2.14, -0.02, 19.39], [-0.99, 2.02, 20.04], [2.14, 4.05, 20.68], [1.36, 1.61, 21.33], [-0.2, 3.64, 21.99], [3.7, 1.2, 22.63], [2.18, 3.22, 23.27], [0.16, 7.7, 2.61], [-1.37, 5.68, 3.25], [-2.15, 8.14, 3.9], [0.98, 6.1, 4.54], [0.2, 8.55, 5.2], [-1.36, 6.51, 5.84], [0.2, 4.49, 6.47], [0.98, 6.92, 7.12], [-2.13, 4.89, 7.76], [-1.35, 7.35, 8.4], [0.2, 5.32, 9.08], [-3.7, 7.76, 9.77], [-2.16, 5.73, 10.3], [-1.34, 8.16, 10.99], [0.18, 6.16, 11.57], [-3.53, 8.71, 12.27], [-2.48, 6.42, 12.88], [-1.08, 8.53, 13.61], [-0.22, 6.07, 14.2], [-3.39, 8.1, 14.86], [-2.54, 5.68, 15.52], [-1.0, 7.71, 16.16], [-0.21, 5.27, 16.81], [-3.34, 7.3, 17.46], [-2.55, 4.86, 18.11], [-0.99, 6.89, 18.76], [-0.2, 4.45, 19.39], [-3.33, 6.49, 20.03], [-0.2, 8.52, 20.68], [-0.98, 6.08, 21.33], [-2.54, 8.12, 21.99], [1.36, 5.66, 22.63], [-0.16, 7.7, 23.27], [7.19, 3.23, 2.61], [5.66, 1.21, 3.25], [4.88, 3.66, 3.89], [8.0, 1.63, 4.55], [7.22, 4.07, 5.2], [5.67, 2.05, 5.85], [7.22, 0.01, 6.48], [8.02, 2.44, 7.12], [4.89, 0.42, 7.77], [5.68, 2.87, 8.41], [7.24, 0.82, 9.09], [3.34, 3.3, 9.72], [4.88, 1.27, 10.33], [5.7, 3.68, 11.02], [7.22, 1.68, 11.58], [3.62, 4.37, 12.26], [4.57, 1.98, 12.93], [5.94, 4.08, 13.64], [6.84, 1.62, 14.26], [3.64, 3.65, 14.85], [4.48, 1.21, 15.52], [6.03, 3.24, 16.17], [6.81, 0.8, 16.82], [3.7, 2.83, 17.46], [4.48, 0.39, 18.11], [6.04, 2.42, 18.76], [6.82, -0.02, 19.4], [3.7, 2.02, 20.03], [6.83, 4.05, 20.68], [6.05, 1.61, 21.34], [4.49, 3.64, 21.98], [8.39, 1.19, 22.63], [6.86, 3.22, 23.27], [4.84, 7.7, 2.61], [3.32, 5.68, 3.26], [2.54, 8.13, 3.89], [5.66, 6.1, 4.56], [4.88, 8.55, 5.2], [3.32, 6.52, 5.84], [4.88, 4.49, 6.51], [5.68, 6.93, 7.12], [2.54, 4.9, 7.77], [3.33, 7.32, 8.43], [4.89, 5.32, 9.08], [1.0, 7.77, 9.7], [2.53, 5.73, 10.35], [3.4, 8.13, 11.01], [1.07, 8.63, 12.25], [2.21, 6.45, 13.01], [3.61, 8.55, 13.6], [4.49, 6.08, 14.2], [1.3, 8.1, 14.89], [2.13, 5.68, 15.54], [3.68, 7.71, 16.16], [4.47, 5.27, 16.78], [1.35, 7.3, 17.47], [2.13, 4.86, 18.11], [3.69, 6.89, 18.75], [4.48, 4.46, 19.39], [1.36, 6.49, 20.04], [4.48, 8.52, 20.68], [3.7, 6.08, 21.33], [2.14, 8.12, 21.99], [6.05, 5.67, 22.63], [4.52, 7.69, 23.27], [2.48, 1.76, 11.62]], "top_of_the_easiest_route_A": [[2.34, 2.52, 0.0], [1.03, 0.38, 0.72], [0.16, 2.82, 1.34], [3.35, 0.81, 1.94], [1.33, 0.81, 23.94], [-0.16, 2.82, 24.54], [3.65, 0.38, 25.16], [0.0, 6.99, 0.0], [-1.31, 4.85, 0.72], [-2.18, 7.29, 1.34], [1.01, 5.28, 1.94], [-1.01, 5.28, 23.94], [-2.5, 7.29, 24.54], [1.31, 4.85, 25.16], [7.02, 2.52, 0.0], [5.72, 0.38, 0.72], [4.84, 2.82, 1.34], [8.03, 0.81, 1.94], [6.02, 0.81, 23.94], [4.53, 2.82, 24.54], [8.33, 0.38, 25.16], [4.68, 6.99, 0.0], [3.38, 4.85, 0.72], [2.5, 7.29, 1.34], [5.69, 5.28, 1.94], [3.68, 5.28, 23.94], [2.18, 7.29, 24.54], [5.99, 4.85, 25.16], [2.5, 3.21, 2.61], [0.98, 1.18, 3.26], [0.2, 3.62, 3.89], [3.32, 1.58, 4.54], [2.54, 4.02, 5.2], [0.98, 1.98, 5.84], [2.54, -0.06, 6.48], [3.33, 2.37, 7.12], [0.21, 0.33, 7.77], [0.99, 2.76, 8.41], [2.55, 0.72, 9.08], [-1.34, 3.17, 9.73], [0.2, 1.15, 10.37], [1.03, 3.53, 11.0], [2.48, 1.4, 11.68], [-1.26, 4.05, 12.32], [1.16, 4.22, 13.56], [2.14, 1.78, 14.24], [-1.05, 3.76, 14.9], [-0.18, 1.32, 15.54], [1.33, 3.36, 16.16], [2.15, 0.92, 16.83], [-0.99, 2.92, 17.47], [-0.21, 0.48, 18.12], [1.35, 2.5, 18.76], [2.14, 0.06, 19.4], [-0.99, 2.08, 20.04], [2.14, 4.11, 20.68], [1.36, 1.66, 21.34], [-0.2, 3.68, 21.99], [3.71, 1.22, 22.63], [2.18, 3.24, 23.27], [0.16, 7.68, 2.61], [-1.36, 5.65, 3.25], [-2.15, 8.09, 3.9], [0.98, 6.06, 4.54], [0.2, 8.49, 5.19], [-1.36, 6.45, 5.84], [0.2, 4.41, 6.48], [0.99, 6.84, 7.11], [-2.13, 4.82, 7.79], [-1.34, 7.24, 8.41], [0.21, 5.21, 9.06], [-3.68, 7.64, 9.76], [-2.14, 5.63, 10.36], [-1.27, 8.04, 10.96], [0.25, 5.98, 11.6], [-3.01, 7.34, 12.68], [-1.04, 8.7, 13.64], [-0.38, 6.2, 14.17], [-3.38, 8.28, 14.94], [-2.55, 5.81, 15.56], [-1.0, 7.82, 16.16], [-0.22, 5.38, 16.8], [-3.33, 7.41, 17.46], [-2.56, 4.95, 18.1], [-0.99, 6.97, 18.76], [-0.21, 4.53, 19.4], [-3.33, 6.55, 20.04], [-0.2, 8.58, 20.68], [-0.98, 6.13, 21.33], [-2.54, 8.15, 21.99], [1.36, 5.69, 22.63], [-0.16, 7.71, 23.27], [7.18, 3.21, 2.61], [5.66, 1.18, 3.25], [4.88, 3.62, 3.89], [8.01, 1.58, 4.55], [7.22, 4.02, 5.2], [5.67, 1.98, 5.84], [7.22, -0.06, 6.48], [8.01, 2.37, 7.12], [4.89, 0.34, 7.76], [5.67, 2.77, 8.4], [7.24, 0.75, 9.05], [3.33, 3.14, 9.73], [4.89, 1.16, 10.34], [5.72, 3.57, 10.98], [7.26, 1.54, 11.65], [3.31, 3.92, 12.25], [4.79, 1.97, 12.9], [5.97, 4.26, 13.58], [6.84, 1.73, 14.29], [3.67, 3.77, 14.9], [4.53, 1.31, 15.55], [6.01, 3.36, 16.16], [6.81, 0.89, 16.8], [3.7, 2.93, 17.47], [4.48, 0.47, 18.12], [6.04, 2.5, 18.76], [6.83, 0.05, 19.4], [3.7, 2.08, 20.04], [6.82, 4.11, 20.69], [6.05, 1.66, 21.33], [4.48, 3.68, 21.99], [8.39, 1.22, 22.63], [6.86, 3.24, 23.27], [4.84, 7.68, 2.61], [3.32, 5.65, 3.25], [2.54, 8.1, 3.89], [5.66, 6.06, 4.55], [4.88, 8.49, 5.2], [3.33, 6.45, 5.84], [4.88, 4.42, 6.47], [5.68, 6.85, 7.15], [2.55, 4.79, 7.76], [3.34, 7.24, 8.41], [4.89, 5.2, 9.05], [1.03, 7.66, 9.71], [2.52, 5.61, 10.33], [3.36, 8.03, 10.96], [4.79, 5.87, 11.61], [1.05, 8.48, 12.23], [2.49, 6.42, 12.85], [3.71, 8.65, 13.54], [4.48, 6.22, 14.34], [1.34, 8.19, 14.82], [2.11, 5.79, 15.5], [3.67, 7.83, 16.18], [4.45, 5.37, 16.82], [1.34, 7.39, 17.46], [2.12, 4.95, 18.11], [3.69, 6.97, 18.76], [4.48, 4.53, 19.41], [1.35, 6.56, 20.04], [4.48, 8.58, 20.68], [3.7, 6.13, 21.34], [2.14, 8.15, 21.98], [6.05, 5.7, 22.63], [4.52, 7.71, 23.27], [0.06, 1.94, 12.92]]}, "run_times": ["search for forms and paths on the learned potential PET-MAD, 15 runs (95 to 160 atoms): 2 to 2,240 s each on 8 vCPUs (AMD EPYC, Intel Xeon).", "search for forms and paths on the learned potential PET-MAD, 2 runs (159 to 161 atoms): 2,182 to 10,060 s each on 16 vCPUs (AMD EPYC, Intel Xeon).", "force constants on the learned potential PET-MAD, from which DFT's optimiser starts, 23 runs (159 to 160 atoms): 50 to 187 s each on 8 vCPUs (AMD EPYC, Intel Xeon).", "r²SCAN relaxations of forms, paths and saddles in the DFT code, 25 runs (159 to 160 atoms): 29 to 296 s each on one H100.", "r²SCAN single point, with a search for lower electronic states, in the DFT code, 22 runs (95 to 160 atoms): 24 to 61 s each on one H100.", "PBEsol stresses of the perfect crystal, for its lattice, in the DFT code (2 atoms): 13 s on 16 vCPUs (AMD EPYC).", "PBEsol single point, with a search for lower electronic states, in the DFT code, 9 runs (95 to 160 atoms): 18 to 41 s each on one H100.", "RPBE stresses of the perfect crystal, for its lattice, in the DFT code (2 atoms): 13 s on 16 vCPUs (AMD EPYC).", "RPBE single point, with a search for lower electronic states, in the DFT code, 10 runs (95 to 160 atoms): 17 to 32 s each on one H100.", "PBEsol single point, with a search for lower electronic states, in the DFT code (160 atoms): 29 s on one H200.", "r²SCAN relaxations of forms, paths and saddles in the DFT code, 12 runs (95 to 96 atoms): 526 to 2,157 s each on 8 vCPUs (AMD EPYC 9755).", "r²SCAN relaxations of forms, paths and saddles in the DFT code, in which at least one calculation stopped for want of memory: 2,086 s on 8 vCPUs (AMD EPYC 9755).", "r²SCAN relaxations of forms, paths and saddles in the DFT code (95 atoms): 1,070 s on 16 vCPUs (AMD EPYC 9755).", "r²SCAN single point, with a search for lower electronic states, in the DFT code (96 atoms): 676 s on 8 vCPUs (AMD EPYC).", "PBEsol single point, with a search for lower electronic states, in the DFT code (96 atoms): 238 s on 8 vCPUs (AMD EPYC).", "RPBE single point, with a search for lower electronic states, in the DFT code (96 atoms): 251 s on 8 vCPUs (AMD EPYC)."]}